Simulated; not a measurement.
{"formula": "Ca2ScZrO6", "space_group": "P2_1/c", "property": "magnetic ground state among collinear orders", "method": {"name": "r²SCAN", "program": "dft", "known_error": "On oxides and halides that come out as metals without a U in our tests, it told rightly whether a magnet has a net moment or is an antiferromagnet in 25 of 44, and gave moments to 32 of 38 that have no magnetic order."}, "notes": ["The moments are spins alone, and a site's is that within a sphere whose radius is about 0.4 of its atom's shortest bond.", "A label such as O1 counts that element's sites, in the structure's order.", "Without a U, r²SCAN can turn an insulating oxide or halide with moments into a metal.", "r²SCAN can give a metal moments that are too large, or that the real one lacks, and can choose the wrong order."], "caution": "Some of these results are doubtful; see the notes after them.", "values": {"magnetic_order": "ferromagnetic", "kind_of_order_is_decided_in_this_method": true, "net_moment_μB_per_formula_unit": 1.0, "magnetisation_T": 0.091, "site_moments_μB": {"O1": 0.16, "O2": 0.17, "O3": 0.18}, "spin_polarisation_at_fermi_level_percent": -100, "whole_band_gap_of_the_insulating_spin_eV": 5.19, "list_of_orders": [{"order": "parallel spins", "energy_meV_per_magnetic_atom": 0}, {"order": "spins opposed in half of the O1–O3 pairs at 2.88 Å and all of the O1–O2 pairs at 2.93 Å (0.2 μB on only 1/3 of the O)", "energy_meV_per_magnetic_atom": 4.5}, {"order": "parallel spins on O1, O2 and O3 with the smaller O1 and the smaller O2 opposed (0.2 μB on only 5/12 of the O)", "energy_meV_per_magnetic_atom": 6.6}]}, "structure": {"cell": {"a": 5.597, "b": 5.799, "c": 9.618, "beta": 125.04}, "sites": [["Ca", "4e", 0.2298, 0.0556, 0.7481], ["Sc", "2a", 0, 0, 0], ["Zr", "2d", 0.5, 0, 0.5], ["O", "4e", 0.1438, 0.2058, 0.4397], ["O", "4e", 0.2334, 0.7083, 0.4364], ["O", "4e", 0.3666, 0.0455, 0.2501]], "relaxed_in": "r²SCAN", "starting_structure": "a calculated one from the Alexandria database"}, "ground_state": {"method": "r²SCAN", "program": "dft", "energy_above_hull_meV_per_atom": 117}, "notes_on_the_results": {"notes": ["By their coarse meshes of k-points, the list's energies can be several meV off.", "The polarisation is averaged over about 0.1 eV, and is negative since it favours the minority spin.", "This is the lowest state found from 67 collinear starts. The list's distances and energies, per O, are from rougher runs with fewer k-points, on the structure relaxed from parallel spins. With the full k-points, and relaxed only where that promised a gain, the best other state lies 4.3 meV per O higher. The list leaves out further states, from +10.1 up.", "It is a half-metal, with its gap in the majority spin."]}}